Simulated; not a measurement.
{"material": "amorphous SiO₂/largely crystalline HfO₂ with an oxide layer of 50% Be and 50% La, at 3.6×10¹⁴ cations/cm²", "family": "thinner and thicker dipole layers between amorphous silica and largely crystalline hafnia", "design": {"dopant": "La", "codopant": "Be", "share": 50, "cations": 4}, "added_cations_1e14_per_cm2": {"Be": 1.81, "La": 1.81}, "method": "Learned potentials made this structure. NEP89 quenched the two films, and PET-MAD relaxed them, and then, with every mass set to 25 u, melted the middle of the stack at 5000 K, held it at 3200 K for 4.5 ps, cooled it to 1400 K in 9 ps and then to 100 K, and relaxed it. r²SCAN at 500 eV (PAW, Γ point, dipole correction) then relaxed it for up to 12 steps, towards 0.12 eV/Å. Atoms tagged 0 stayed where the potentials put them, and those tagged 2 moved as one body. The undoped stacks' and crystalline oxides' values were calculated beforehand in the DFT code, with the same PAW files. A threshold shift is the vacuum step of a blank, which is the same stack with a layer of HfO₂, less this stack's. The blank's layer has as many cations as this one. What HSE06 adds to the blank is taken from a blank with eight. No cell was tested for whether bonds still join the silica to the hafnia.", "check_against_measurements": "At this dose the method failed its check. With La, Al and Y, mean shifts from the blank were 0.165 V off, where predicting no shift gives 0.166, though the three came out in the measured order. From the stack with no layer, which wasn't the check's zero, they were 0.05 V off. The measured values were interpolated or scaled from other doses, and the other elements and quantities are unchecked at this one. No measured shift was compared for Be. Measured with La alone, in other stacks: −55 mV for each 10¹⁴/cm² (Suarez-Segovia et al., IEEE Electron Device Letters), and −0.35 V from a cap of unknown dose (Sato et al., VLSI Symposium 2008).", "limits": "There is no silicon channel, gate metal or fixed charge, and the layer was put at the interface by hand. The potentials have no explicit long-range electrostatics. PET-MAD's energies favour large dipoles more than r²SCAN's do, so it probably exaggerates differences between layers. The slab's free faces can set its gap. The melt's height is fixed by an assumed volume for each oxide, which the added thickness mostly repeats.", "note": "This is one small glass. Its step scatters from glass to glass by 0.6 to 1.2 V, depending on the layer, so only the mean of many is a prediction. A state's shares are as the DFT code divides it among the atoms, and another division would give other shares.", "zero_of_the_shifts": "The blank only adds HfO₂ to HfO₂, which should shift nothing, yet its vacuum step lies 0.21 ± 0.05 V from that of the stack with no layer, for an unknown cause. So the zero of these shifts is unsure by about that much, and those from the blank were mostly more negative than the measured ones.", "threshold_shift_of_all_cells_V": {"mean": -0.301, "standard_error": 0.077, "cells": 127, "mean_from_the_stack_with_no_layer": -0.089}, "r2SCAN": {"vacuum_step_hafnia_less_silica_eV": -1.695, "slab_gap_eV": 4.288, "highest_filled_state_shares": {"O": 0.95, "Si": 0.0, "Hf": 0.05, "La": 0.0, "Be": 0.0}, "lowest_empty_state_shares": {"O": 0.39, "Si": 0.0, "Hf": 0.61, "La": 0.0, "Be": 0.0}, "threshold_shift_V": -0.261, "largest_force_left_eV_per_angstrom": 0.089, "dopants": {"Be": {"effective_coordination_number": 3.89, "oxygen_bond_angstrom": 1.623, "share_of_its_oxygens_on_Si": 0.12, "share_of_its_oxygens_on_Hf": 1.0}, "La": {"effective_coordination_number": 4.53, "oxygen_bond_angstrom": 2.36, "share_of_its_oxygens_on_Si": 0.82, "share_of_its_oxygens_on_Hf": 0.36}}, "Si_O_Si_bridges": 43, "oxygens_on_one_Si": 11, "O_O_bonds": 0}, "structure_from_the_learned_potentials": {"cell_angstrom": [10.5, 10.5, 28.0], "elements": "O O O O O Si O Si O O O O Si O Si O Si O Si O O O O Si O Si Si Si O Si O O O Si O Si Si O Si Si O O Si O O Si O Si O O O O O O O Si Si O O O O Si O O O O O O Si O O Si O O O O Hf O Hf Hf Hf Hf O O O O O O O Hf O O O O O O Hf O Hf Hf O O O O O O Hf O O O O Hf O Hf O O O Hf O Hf O O O O Hf O O O O O Hf Hf Hf O O Hf Hf O O Hf O Hf Hf Hf O O O La O Be Be La O", "tags": "111010001010100110011111111010010001111111010010001100111010000001000010112111222221212221211121221211112122112121212222221122122212111112112112111111111", "positions_angstrom": [[3.543, 1.973, 10.12], [2.388, 7.636, 10.039], [4.585, 4.266, 13.15], [7.817, 4.798, 8.222], [10.132, 7.244, 11.712], [1.522, 1.25, 6.472], [5.402, 3.393, 7.966], [4.64, 0.647, 6.603], [5.538, 9.724, 13.514], [2.52, 8.545, 5.652], [4.116, 4.588, 10.025], [1.077, 5.396, 6.952], [4.31, 0.618, 9.676], [9.558, 6.74, 8.184], [8.636, 4.002, 7.066], [9.657, 1.187, 9.901], [2.823, 7.609, 11.597], [3.071, 0.876, 6.358], [10.462, 2.067, 8.825], [4.187, 8.41, 11.703], [1.797, 8.37, 12.569], [7.454, 6.748, 9.81], [3.445, 1.234, 17.067], [9.537, 5.738, 11.864], [1.308, 1.394, 11.625], [0.198, 8.562, 12.495], [5.434, 9.353, 11.952], [1.106, 8.886, 6.369], [10.338, 4.83, 12.879], [4.436, 5.568, 5.97], [0.708, 10.421, 5.909], [0.956, 3.03, 9.766], [4.964, 9.688, 5.969], [10.241, 6.297, 6.764], [1.336, 2.779, 5.866], [8.452, 1.818, 13.858], [4.11, 4.902, 11.666], [9.315, 1.681, 12.481], [2.132, 2.53, 10.767], [10.252, 0.911, 11.429], [5.466, 5.921, 11.502], [9.432, 5.122, 10.358], [2.011, 4.146, 6.498], [10.244, 9.814, 11.571], [1.316, 8.785, 7.996], [4.153, 4.334, 8.45], [2.642, 3.686, 11.784], [5.995, 3.208, 6.441], [0.04, 7.7, 5.986], [4.352, 5.691, 7.591], [7.951, 6.082, 12.309], [7.464, 0.623, 16.873], [7.597, 3.036, 6.335], [9.241, 5.176, 6.097], [3.034, 10.126, 9.635], [3.7, 2.256, 15.829], [6.805, 6.71, 11.277], [9.753, 3.099, 7.807], [6.713, 8.305, 11.736], [5.626, 4.54, 5.576], [3.855, 8.33, 7.89], [4.02, 8.399, 6.261], [4.667, 7.1, 5.525], [5.421, 1.825, 5.837], [1.115, 1.322, 8.017], [5.348, 0.059, 10.832], [2.792, 3.655, 7.852], [5.012, 0.698, 8.187], [2.661, 8.774, 8.913], [3.067, 4.83, 5.456], [2.981, 6.078, 12.119], [8.626, 5.834, 9.152], [9.297, 3.236, 18.101], [0.584, 8.166, 16.928], [2.242, 2.089, 22.542], [5.83, 3.112, 18.626], [2.188, 6.958, 17.402], [7.064, 8.674, 16.099], [7.491, 8.486, 22.115], [2.24, 5.9, 21.02], [0.491, 8.488, 22.118], [0.491, 3.236, 22.117], [7.492, 7.013, 20.727], [9.214, 0.436, 18.867], [0.49, 9.738, 20.533], [0.593, 0.785, 17.147], [0.492, 1.765, 20.728], [5.742, 7.342, 22.541], [0.492, 4.488, 20.535], [5.878, 3.93, 14.678], [9.239, 9.78, 22.489], [2.418, 2.492, 14.921], [2.5, 8.557, 18.499], [2.08, 3.053, 18.229], [9.24, 2.089, 22.541], [6.247, 5.948, 15.06], [3.992, 8.486, 22.118], [7.49, 1.764, 20.727], [4.067, 9.973, 18.314], [5.74, 5.9, 21.019], [7.436, 6.3, 17.369], [2.312, 5.591, 18.887], [4.686, 9.432, 16.441], [9.073, 8.523, 18.329], [2.241, 7.34, 22.544], [5.742, 8.409, 18.538], [5.74, 0.651, 21.017], [9.241, 7.34, 22.543], [7.281, 4.013, 16.326], [8.891, 6.335, 15.37], [3.989, 4.486, 20.536], [0.483, 9.66, 18.395], [7.49, 9.737, 20.532], [9.236, 1.599, 16.985], [3.989, 9.736, 20.534], [0.654, 5.543, 16.892], [2.238, 9.781, 22.492], [2.24, 0.651, 21.018], [0.491, 7.014, 20.728], [9.241, 0.652, 21.016], [5.741, 2.09, 22.542], [5.74, 4.532, 22.494], [5.107, 1.809, 15.083], [9.365, 5.655, 18.875], [7.491, 3.236, 22.118], [3.991, 1.764, 20.728], [3.787, 6.704, 16.381], [3.99, 7.013, 20.731], [7.489, 4.487, 20.534], [2.238, 4.531, 22.494], [7.318, 4.418, 18.316], [9.241, 5.901, 21.019], [7.376, 9.701, 18.396], [5.44, 5.61, 18.605], [5.73, 0.416, 18.945], [9.476, 6.874, 17.19], [4.153, 4.033, 18.444], [9.24, 4.53, 22.491], [2.204, 0.44, 18.969], [6.085, 10.486, 15.306], [5.741, 9.782, 22.491], [0.531, 4.292, 18.478], [5.643, 7.32, 16.866], [3.991, 3.236, 22.119], [9.439, 2.174, 15.108], [10.053, 8.692, 13.937], [7.758, 0.373, 14.175], [7.972, 8.029, 14.022], [4.229, 3.771, 16.332], [2.008, 1.501, 17.804], [7.584, 5.57, 15.846], [1.774, 4.344, 13.852], [7.319, 2.988, 13.724]]}, "structure_after_r2SCAN": {"cell_angstrom": [10.5, 10.5, 28.0], "elements": "O O O O O Si O Si O O O O Si O Si O Si O Si O O O O Si O Si Si Si O Si O O O Si O Si Si O Si Si O O Si O O Si O Si O O O O O O O Si Si O O O O Si O O O O O O Si O O Si O O O O Hf O Hf Hf Hf Hf O O O O O O O Hf O O O O O O Hf O Hf Hf O O O O O O Hf O O O O Hf O Hf O O O Hf O Hf O O O O Hf O O O O O Hf Hf Hf O O Hf Hf O O Hf O Hf Hf Hf O O O La O Be Be La O", "tags": "111010001010100110011111111010010001111111010010001100111010000001000010112111222221212221211121221211112122112121212222221122122212111112112112111111111", "positions_angstrom": [[3.504, 2.007, 10.12], [2.344, 7.673, 10.055], [4.551, 4.38, 13.084], [7.817, 4.798, 8.222], [10.001, 7.352, 11.862], [1.522, 1.25, 6.472], [5.402, 3.393, 7.966], [4.64, 0.647, 6.603], [5.551, 9.811, 13.444], [2.52, 8.545, 5.652], [4.108, 4.597, 10.013], [1.077, 5.396, 6.952], [4.275, 0.664, 9.653], [9.558, 6.74, 8.184], [8.636, 4.002, 7.066], [9.653, 1.177, 9.878], [2.773, 7.696, 11.608], [3.071, 0.876, 6.358], [10.462, 2.067, 8.825], [4.112, 8.532, 11.704], [1.745, 8.42, 12.606], [7.431, 6.756, 9.769], [3.343, 1.536, 16.975], [9.433, 5.825, 11.918], [1.285, 1.433, 11.622], [0.155, 8.671, 12.581], [5.395, 9.437, 11.892], [1.106, 8.886, 6.369], [10.211, 4.911, 12.942], [4.436, 5.568, 5.97], [0.708, 10.421, 5.909], [0.928, 3.056, 9.757], [4.964, 9.688, 5.969], [10.241, 6.297, 6.764], [1.336, 2.779, 5.866], [8.392, 2.019, 13.747], [4.046, 4.981, 11.621], [9.266, 1.825, 12.389], [2.099, 2.578, 10.772], [10.225, 0.977, 11.418], [5.363, 6.052, 11.422], [9.427, 5.212, 10.406], [2.011, 4.146, 6.498], [10.191, 9.887, 11.624], [1.316, 8.785, 7.996], [4.153, 4.334, 8.45], [2.583, 3.779, 11.748], [5.995, 3.208, 6.441], [0.04, 7.7, 5.986], [4.352, 5.691, 7.591], [7.831, 6.15, 12.296], [7.349, 0.908, 16.743], [7.597, 3.036, 6.335], [9.241, 5.176, 6.097], [3.023, 10.145, 9.61], [3.635, 2.508, 15.713], [6.737, 6.776, 11.214], [9.753, 3.099, 7.807], [6.653, 8.386, 11.623], [5.626, 4.54, 5.576], [3.855, 8.33, 7.89], [4.02, 8.399, 6.261], [4.667, 7.1, 5.525], [5.421, 1.825, 5.837], [1.115, 1.322, 8.017], [5.332, 0.145, 10.8], [2.792, 3.655, 7.852], [5.012, 0.698, 8.187], [2.661, 8.774, 8.913], [3.067, 4.83, 5.456], [2.929, 6.161, 12.105], [8.626, 5.834, 9.152], [9.176, 3.573, 17.993], [0.438, 8.515, 16.821], [2.102, 2.445, 22.41], [5.691, 3.454, 18.528], [2.041, 7.305, 17.258], [6.955, 8.924, 15.971], [7.351, 8.843, 21.983], [2.1, 6.256, 20.888], [0.351, 8.844, 21.986], [0.352, 3.592, 21.986], [7.352, 7.37, 20.595], [9.074, 0.776, 18.741], [0.35, 10.094, 20.401], [0.466, 1.137, 17.033], [0.352, 2.121, 20.596], [5.602, 7.698, 22.41], [0.352, 4.844, 20.403], [5.838, 4.136, 14.592], [9.099, 10.137, 22.357], [2.353, 2.692, 14.802], [2.366, 8.891, 18.365], [1.952, 3.395, 18.077], [9.1, 2.445, 22.409], [6.102, 6.195, 14.987], [3.852, 8.842, 21.987], [7.35, 2.12, 20.595], [3.942, 10.287, 18.184], [5.6, 6.256, 20.888], [7.307, 6.585, 17.261], [2.156, 5.949, 18.759], [4.573, 9.733, 16.318], [8.936, 8.856, 18.213], [2.101, 7.696, 22.412], [5.614, 8.718, 18.401], [5.6, 1.007, 20.885], [9.101, 7.696, 22.411], [7.201, 4.275, 16.23], [8.74, 6.596, 15.267], [3.849, 4.842, 20.404], [0.352, 10.005, 18.263], [7.35, 10.093, 20.4], [9.098, 1.926, 16.886], [3.849, 10.092, 20.402], [0.526, 5.882, 16.753], [2.098, 10.138, 22.36], [2.1, 1.007, 20.886], [0.351, 7.371, 20.596], [9.101, 1.008, 20.884], [5.601, 2.447, 22.41], [5.6, 4.888, 22.362], [5.048, 2.05, 14.995], [9.258, 6.015, 18.75], [7.351, 3.592, 21.986], [3.851, 2.12, 20.597], [3.632, 7.012, 16.247], [3.851, 7.369, 20.599], [7.349, 4.843, 20.402], [2.098, 4.887, 22.363], [7.196, 4.731, 18.207], [9.101, 6.257, 20.887], [7.236, 10.006, 18.275], [5.281, 5.943, 18.442], [5.598, 0.742, 18.814], [9.341, 7.211, 17.053], [4.017, 4.364, 18.313], [9.1, 4.886, 22.359], [2.067, 0.786, 18.846], [6.01, 10.718, 15.195], [5.601, 10.138, 22.359], [0.405, 4.642, 18.35], [5.507, 7.59, 16.733], [3.851, 3.592, 21.987], [9.351, 2.413, 15.002], [10.028, 8.872, 14.02], [7.696, 0.58, 14.073], [7.895, 8.281, 13.884], [4.139, 4.03, 16.199], [1.887, 1.833, 17.675], [7.442, 5.856, 15.76], [1.721, 4.576, 13.818], [7.254, 3.181, 13.602]]}, "run_times": ["melt and quench of 2 cells with the learned potential PET-MAD, 64 runs (153 atoms): 1,815 to 4,744 s each on 4 vCPUs (AMD EPYC, Intel Xeon).", "r²SCAN relaxation, 127 runs (153 atoms): 96 to 649 s each on 16 vCPUs (AMD EPYC, Intel Xeon).", "HSE06 single point, 4 runs (153 atoms): 370 to 755 s each on 16 vCPUs (AMD EPYC, Intel Xeon)."]}